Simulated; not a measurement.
{"formula": "NiPtS4", "space_group": "C2/m", "property": "Bader charges", "method": {"name": "r²SCAN+rVV10, with Bader's analysis of the density", "program": "our DFT code", "known_error": "In our tests on over 100 crystals, our DFT code's and VASP's mean charges of an element differed by 0.01 e in the median, and by about 0.3 e at most, in perchlorates, where our DFT code's match a calculation with all the electrons."}, "notes": ["A Bader charge is not an oxidation state: in a salt it's usually smaller, and in an alloy it also counts how the atoms share the space.", "Our own script averages the atoms' charges, and gives any maximum of the density on a bond between two like atoms of a non-metal or metalloid to those atoms.", "Electrons between the atoms, as in an electride, count as an atom's unless the density has a maximum there.", "The values leave out spin–orbit coupling."], "values": {"mean_charges_e": {"Ni": 0.74, "Pt": 0.52, "S": -0.32}, "mean_basin_volumes_Å3": {"Ni": 9.4, "Pt": 15.7, "S": 19.6}}, "structure": {"cell": {"a": 11.635, "b": 3.466, "c": 5.966, "beta": 120.49}, "sites": [["Ni", "2a", 0, 0, 0], ["Pt", "2d", 0, 0.5, 0.5], ["S", "4i", 0.1206, 0, 0.4403], ["S", "4i", 0.3821, 0, 0.0372]], "relaxed_in": "r²SCAN+rVV10", "starting_structure": "a calculated one from the Alexandria database"}, "ground_state": {"method": "r²SCAN+rVV10", "program": "our DFT code", "energy_above_hull_meV_per_atom": 78, "magnetic_order": "none"}, "run_times": {"this_property": ["Our DFT code, r²SCAN+rVV10 single point with Bader charges (6 atoms, 960 k-points): 9 s on 16 vCPUs (AMD EPYC)."]}}